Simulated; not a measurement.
{"series": "Ions by the loss of H from SiH₃₋ₙClₙ, in the gas", "what_changes": "the number of H ligands that Cl replaces, n", "about": "These values are gathered from the members' own records, and the series may have further members that aren't given here. A pair of members is compared in the methods that have both. The methods disagree on it if two put it in opposite orders, each by more than any stated margin, and it's otherwise too close to tell if one is within that margin. Signs are counted likewise. A percentage is null where the mean size is within the margin. Agreement between methods doesn't show that they're right.", "quantities": [{"quantity": "the threshold at 0 K of dissociative attachment, with the electron on what is lost, in eV", "methods_and_checks": ["A threshold is the least energy that an electron has to bring for the parts at rest, with no barrier or resonance calculated, and a negative one means that the step gives out energy. Single points in PySCF, in a triple-zeta basis with diffuse functions (quadruple zeta for CCSD(T)), on ωB97X-D3(BJ) structures, with a shared spin–orbit shift and, unless the value is vertical, zero-point energy. A member may never have been made. Each ion has the lowest form that any start reached. Other isomers weren't searched for, and may lie lower. Thresholds of attachment aren't checked against measurements."], "members": [{"member": "e⁻ + SiH3 → SiH2 + H⁻", "ωB97M-V": 2.05, "PBE0-D3(BJ)": 2.45, "r²SCAN-D4": 2.54, "B2GP-PLYP-D3(BJ)": 2.44, "CCSD(T)": 2.21}, {"member": "e⁻ + SiH2Cl → SiHCl + H⁻", "ωB97M-V": 1.61, "PBE0-D3(BJ)": 2.0, "r²SCAN-D4": 2.07, "B2GP-PLYP-D3(BJ)": 2.0, "CCSD(T)": 1.77}, {"member": "e⁻ + SiHCl2 → SiCl2 + H⁻", "ωB97M-V": 1.08, "PBE0-D3(BJ)": 1.48, "r²SCAN-D4": 1.53, "B2GP-PLYP-D3(BJ)": 1.48, "CCSD(T)": 1.26}], "agreement": {"margin": 0.05, "all methods": {"on_each_member's_sign": {"agree": 3, "disagree": 0}, "on_each_pair's_order": {"agree": 3, "disagree": 0}}, "PBE0-D3(BJ) against ωB97M-V": {"on_each_member's_sign": {"agree": 3, "disagree": 0}, "on_each_pair's_order": {"agree": 3, "disagree": 0}, "mean_difference": 0.397, "mean_absolute_difference_as_percent_of_the_mean_size": 25.1, "mean_absolute_difference_in_changes_between_members_as_percent_of_their_mean_size": 1.0}, "r²SCAN-D4 against ωB97M-V": {"on_each_member's_sign": {"agree": 3, "disagree": 0}, "on_each_pair's_order": {"agree": 3, "disagree": 0}, "mean_difference": 0.467, "mean_absolute_difference_as_percent_of_the_mean_size": 29.5, "mean_absolute_difference_in_changes_between_members_as_percent_of_their_mean_size": 4.1}, "B2GP-PLYP-D3(BJ) against ωB97M-V": {"on_each_member's_sign": {"agree": 3, "disagree": 0}, "on_each_pair's_order": {"agree": 3, "disagree": 0}, "mean_difference": 0.393, "mean_absolute_difference_as_percent_of_the_mean_size": 24.9, "mean_absolute_difference_in_changes_between_members_as_percent_of_their_mean_size": 1.0}, "CCSD(T) against ωB97M-V": {"on_each_member's_sign": {"agree": 3, "disagree": 0}, "on_each_pair's_order": {"agree": 3, "disagree": 0}, "mean_difference": 0.167, "mean_absolute_difference_as_percent_of_the_mean_size": 10.5, "mean_absolute_difference_in_changes_between_members_as_percent_of_their_mean_size": 2.1}}}, {"quantity": "the threshold at 0 K of dissociative ionisation, in eV", "methods_and_checks": ["A threshold is the least energy that an electron has to bring for the parts at rest, with no barrier or resonance calculated, and a negative one means that the step gives out energy. Single points in PySCF, in a triple-zeta basis with diffuse functions (quadruple zeta for CCSD(T)), on ωB97X-D3(BJ) structures, with a shared spin–orbit shift and, unless the value is vertical, zero-point energy. A member may never have been made. Each ion has the lowest form that any start reached. Other isomers weren't searched for, and may lie lower. The check that follows covers only the members that are marked as within it. On 16 measured thresholds of dissociative ionisation (of halomethanes, three hydrides and three carbonyls), ωB97M-V is off by a mean of 0.25 eV (2.1%), which passes the limit of 3% that was set beforehand, as do its trends."], "members": [{"member": "e⁻ + SiH3 → SiH2⁺ + H + 2 e⁻", "ωB97M-V": 11.86, "PBE0-D3(BJ)": 11.96, "r²SCAN-D4": 12.09, "B2GP-PLYP-D3(BJ)": 11.85, "CCSD(T)": 12.03}, {"member": "e⁻ + SiH2Cl → SiHCl⁺ + H + 2 e⁻", "ωB97M-V": 11.5, "PBE0-D3(BJ)": 11.58, "r²SCAN-D4": 11.64, "B2GP-PLYP-D3(BJ)": 11.52, "CCSD(T)": 11.66}, {"member": "e⁻ + SiHCl2 → SiCl2⁺ + H + 2 e⁻", "ωB97M-V": 11.47, "PBE0-D3(BJ)": 11.52, "r²SCAN-D4": 11.54, "B2GP-PLYP-D3(BJ)": 11.49, "CCSD(T)": 11.61}], "agreement": {"margin": 0.05, "all methods": {"on_each_member's_sign": {"agree": 3, "disagree": 0}, "on_each_pair's_order": {"agree": 2, "disagree": 0, "too_close_to_tell": 1}}, "PBE0-D3(BJ) against ωB97M-V": {"on_each_member's_sign": {"agree": 3, "disagree": 0}, "on_each_pair's_order": {"agree": 2, "disagree": 0, "too_close_to_tell": 1}, "mean_difference": 0.0767, "mean_absolute_difference_as_percent_of_the_mean_size": 0.7, "mean_absolute_difference_in_changes_between_members_as_percent_of_their_mean_size": 12.8}, "r²SCAN-D4 against ωB97M-V": {"on_each_member's_sign": {"agree": 3, "disagree": 0}, "on_each_pair's_order": {"agree": 2, "disagree": 0, "too_close_to_tell": 1}, "mean_difference": 0.147, "mean_absolute_difference_as_percent_of_the_mean_size": 1.3, "mean_absolute_difference_in_changes_between_members_as_percent_of_their_mean_size": 41.0}, "B2GP-PLYP-D3(BJ) against ωB97M-V": {"on_each_member's_sign": {"agree": 3, "disagree": 0}, "on_each_pair's_order": {"agree": 2, "disagree": 0, "too_close_to_tell": 1}, "mean_difference": 0.01, "mean_absolute_difference_as_percent_of_the_mean_size": 0.1, "mean_absolute_difference_in_changes_between_members_as_percent_of_their_mean_size": 7.7}, "CCSD(T) against ωB97M-V": {"on_each_member's_sign": {"agree": 3, "disagree": 0}, "on_each_pair's_order": {"agree": 2, "disagree": 0, "too_close_to_tell": 1}, "mean_difference": 0.157, "mean_absolute_difference_as_percent_of_the_mean_size": 1.3, "mean_absolute_difference_in_changes_between_members_as_percent_of_their_mean_size": 7.7}}}, {"quantity": "the threshold at 0 K of dissociative attachment, with the electron on what remains, in eV", "methods_and_checks": ["A threshold is the least energy that an electron has to bring for the parts at rest, with no barrier or resonance calculated, and a negative one means that the step gives out energy. Single points in PySCF, in a triple-zeta basis with diffuse functions (quadruple zeta for CCSD(T)), on ωB97X-D3(BJ) structures, with a shared spin–orbit shift and, unless the value is vertical, zero-point energy. A member may never have been made. Each ion has the lowest form that any start reached. Other isomers weren't searched for, and may lie lower. Thresholds of attachment aren't checked against measurements."], "members": [{"member": "e⁻ + SiH3 → SiH2⁻ + H", "ωB97M-V": 1.84, "PBE0-D3(BJ)": 1.79, "r²SCAN-D4": 1.84, "B2GP-PLYP-D3(BJ)": 1.92, "CCSD(T)": 1.86}, {"member": "e⁻ + SiH2Cl → SiHCl⁻ + H", "ωB97M-V": 1.32, "PBE0-D3(BJ)": 1.3, "r²SCAN-D4": 1.38, "B2GP-PLYP-D3(BJ)": 1.39, "CCSD(T)": 1.36}, {"member": "e⁻ + SiHCl2 → SiCl2⁻ + H", "ωB97M-V": 0.77, "PBE0-D3(BJ)": 0.76, "r²SCAN-D4": 0.87, "B2GP-PLYP-D3(BJ)": 0.82, "CCSD(T)": 0.82}], "agreement": {"margin": 0.05, "all methods": {"on_each_member's_sign": {"agree": 3, "disagree": 0}, "on_each_pair's_order": {"agree": 3, "disagree": 0}}, "PBE0-D3(BJ) against ωB97M-V": {"on_each_member's_sign": {"agree": 3, "disagree": 0}, "on_each_pair's_order": {"agree": 3, "disagree": 0}, "mean_difference": -0.0267, "mean_absolute_difference_as_percent_of_the_mean_size": 2.0, "mean_absolute_difference_in_changes_between_members_as_percent_of_their_mean_size": 3.7}, "r²SCAN-D4 against ωB97M-V": {"on_each_member's_sign": {"agree": 3, "disagree": 0}, "on_each_pair's_order": {"agree": 3, "disagree": 0}, "mean_difference": 0.0533, "mean_absolute_difference_as_percent_of_the_mean_size": 4.1, "mean_absolute_difference_in_changes_between_members_as_percent_of_their_mean_size": 9.3}, "B2GP-PLYP-D3(BJ) against ωB97M-V": {"on_each_member's_sign": {"agree": 3, "disagree": 0}, "on_each_pair's_order": {"agree": 3, "disagree": 0}, "mean_difference": 0.0667, "mean_absolute_difference_as_percent_of_the_mean_size": 5.1, "mean_absolute_difference_in_changes_between_members_as_percent_of_their_mean_size": 2.8}, "CCSD(T) against ωB97M-V": {"on_each_member's_sign": {"agree": 3, "disagree": 0}, "on_each_pair's_order": {"agree": 3, "disagree": 0}, "mean_difference": 0.0367, "mean_absolute_difference_as_percent_of_the_mean_size": 2.8, "mean_absolute_difference_in_changes_between_members_as_percent_of_their_mean_size": 2.8}}}]}